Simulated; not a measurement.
{"formula": "Sr2Mg2Sb3", "space_group": "C2/m", "property": "band gap", "method": {"name": "HSE06, without phonons or spin–orbit coupling, but for the values that name the coupling", "program": "dft"}, "notes": ["HSE06's band edges were sought on its k-mesh, at points where the ground state's bands lie at or near their edges, and where its own levels pointed to a narrower gap. So a place that symmetry doesn't fix is usually taken from those bands, and is only rough.", "The change that spin–orbit coupling makes to the gap is from HSE06 made self-consistent with it.", "Coordinates of k are in the reciprocal axes of the conventional cell."], "values": {"band_gap_eV": 0.78, "gap_type": "indirect", "valence_top_at": "zone-boundary point k = (1, 0, 0)", "conduction_bottom_at": "zone-boundary point k = (1, 0, −0.5)", "least_direct_gap_eV": 0.88, "least_direct_gap_at": "near k = (0.61, 0, −0.06)", "band_gap_with_spin_orbit_eV": 0.75, "least_direct_gap_with_spin_orbit_eV": 0.83}, "structure": {"cell": {"a": 17.389, "b": 4.718, "c": 13.083, "beta": 125.79}, "sites": [["Sr", "4i", 0.1091, 0, 0.4581], ["Sr", "4i", 0.233, 0, 0.832], ["Mg", "4i", 0.0859, 0, 0.1568], ["Mg", "4i", 0.4582, 0, 0.1834], ["Sb", "4i", 0.1197, 0, 0.9678], ["Sb", "4i", 0.3435, 0, 0.6894], ["Sb", "4i", 0.4179, 0, 0.3719]], "relaxed_in": "r²SCAN+rVV10", "starting_structure": "a calculated one from the Alexandria database"}, "ground_state": {"method": "r²SCAN+rVV10", "program": "dft", "energy_above_hull_meV_per_atom": 15, "band_gap_eV": 0.53, "band_gap_with_spin_orbit_eV": 0.51, "magnetic_order": "none"}, "notes_on_the_results": {"notes": ["At their nearest, the two edges' k-points lie 0.30 Å⁻¹ apart."], "on_the_method": {"known_error": "In our tests on 27 semiconductors to which it gave under 1 eV, HSE06 missed the measured gap by 0.2 eV on average."}}, "run_times": {"this_property": ["HSE06 single point with band energies (14 atoms, 40 k-points, bands at 4 k-points): 30 s on 32 vCPUs (AMD EPYC).", "HSE06 single point with band energies (14 atoms, 16 k-points, bands at 2 k-points): 20 s on 16 vCPUs (AMD EPYC).", "HSE06+SOC single point with band energies (14 atoms, 16 k-points, bands at 2 k-points): 91 s on 32 vCPUs (AMD EPYC).", "Together these used 70 vCPU-minutes."]}}